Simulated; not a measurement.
{"formula": "Rb8As2Te", "space_group": "Immm", "property": "orbital make-up of the electronic states", "method": {"name": "r²SCAN+rVV10, with Löwdin's projections of the states", "program": "our DFT code", "known_error": "In our tests on 61 crystals, our DFT code and VASP agreed within 0.05 eV on a centre and 1 point on a share nine times in ten, but another choice of orbitals often changes a share by 10 to 60% of itself, and typically moves a centre by 0.1 eV, or by 0.3 for an early metal's d and 0.7 for a metal's p."}, "notes": ["Our DFT code projects the states on free atoms' orbitals, made orthogonal by Löwdin's method, and our own script averages over energy, so counts and shares are approximate.", "A shell's centre is the mean energy of the middle 80% of its filled states, over all its element's atoms, and its marks are the means around their 10% and 90% points. Its count includes its share of the bonds, so a formally empty shell has one too.", "Energies are from the valence-band top, and states are counted down to −17 eV. A shell may have gaps between its marks, so its centre is a mean and needn't be a level. Weight in a distant band can pull a mark far out, and the centre too.", "The shares of the highest filled and the lowest empty state are means over any states that are degenerate with them. Those within 0.3 eV can differ, since a flatter band nearby can outweigh that state.", "These states are calculated without spin–orbit coupling, which would split Rb 4p and Te 5p.", "The remaining notes are on the crystal's structure and ground state.", "Without spin–orbit coupling, a narrow gap in r²SCAN+rVV10 of a compound of Sb, Te, Hg or Tl can be too wide as well as too narrow."], "caution": "Some of these results are doubtful; see the notes after them.", "values": {"filled_shells": {"Rb 4p": {"electrons_per_atom": 6.0, "centre_eV": -12.49, "lower_mark_eV": -13.3, "upper_mark_eV": -12.0}, "As 4s": {"electrons_per_atom": 1.8, "centre_eV": -8.4, "lower_mark_eV": -8.5, "upper_mark_eV": -8.3}, "As 4p": {"electrons_per_atom": 4.8, "centre_eV": -0.34, "lower_mark_eV": -0.7, "upper_mark_eV": -0.1}, "Te 5s": {"electrons_per_atom": 1.8, "centre_eV": -10.5, "lower_mark_eV": -11.0, "upper_mark_eV": -10.5}, "Te 5p": {"electrons_per_atom": 5.3, "centre_eV": -2.21, "lower_mark_eV": null, "upper_mark_eV": -2.0}}, "shares_within_0.3_eV_of_the_valence_band_top_percent": {"As 4p": 88, "the rest": 12}, "shares_within_0.3_eV_of_the_conduction_band_bottom_percent": {"As 4p": 12, "As 4s": 10, "Te 5s": 5, "Te 5p": 1, "the rest": 71}, "shares_of_the_highest_filled_state_percent": {"As 4p": 92, "the rest": 8}, "shares_of_the_lowest_empty_state_percent": {"As 4s": 12, "Te 5s": 6, "As 4p": 5, "the rest": 76}}, "structure": {"cell": {"a": 5.766, "b": 8.744, "c": 17.496}, "sites": [["Rb", "4g", 0, 0.2935, 0], ["Rb", "4i", 0, 0, 0.1699], ["Rb", "8l", 0, 0.2268, 0.3407], ["As", "4j", 0.5, 0, 0.318], ["Te", "2b", 0, 0.5, 0.5]], "relaxed_in": "r²SCAN+rVV10", "starting_structure": "a calculated one from the Alexandria database"}, "ground_state": {"method": "r²SCAN+rVV10", "program": "our DFT code", "energy_above_hull_meV_per_atom": 0, "magnetic_order": "none"}, "notes_on_the_results": {"notes": ["Part of Te 5p lies far down, among the s bands, which pull its lower mark down to −2.4 eV, so that isn't given as a value.", "The highest energy at which Rb 4p holds most of the states is −11.92 eV, and the next band begins 1.35 eV above that.", "The rest of the states lies in shells that aren't named, such as most elements' outer s, or in no orbital, as between the atoms. At the conduction-band bottom it is so large that the named shells are a poor description. Most metals' empty p shells aren't projected on, so their neighbours' counts and shares take in part of that weight."]}, "run_times": {"this_property": ["Our DFT code, r²SCAN+rVV10 single point with density of states (11 atoms, 6×6×6 k-mesh, 10×10×10 k-mesh for the density of states): 56 s on 16 vCPUs (Intel Xeon)."]}}